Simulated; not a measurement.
{"formula": "YTi2CoIr", "space_group": "I4mm", "property": "Mössbauer parameters", "of": {"nucleus": "193Ir"}, "method": {"name": "r²SCAN", "program": "dft", "known_error": "These runs use's own PAW data, which differ from the ground state's."}, "notes": ["Spin–orbit coupling is left out, which can move the gradients at and beside Ir. In our tests it moved some heavy elements' by next to nothing, and Bi's in Bi₂Se₃ by over half.", "The remaining notes are on the crystal's structure and ground state.", "r²SCAN puts the magnetic metals Cr, Fe and Co too low in energy beside many of their compounds, so one that has been made can seem unstable, most of all where that element is among its competing phases."], "values": {"sites": {"Ir": {"isomer_shift_mm_per_s": 2.91, "quadrupole_splitting_mm_per_s": -1.49, "Vzz_1e21_V_per_m2": -9.66, "asymmetry": 0, "Vzz_axis": "along c (towards a neighbouring Co)"}}}, "structure": {"cell": {"a": 4.188, "c": 10.197}, "sites": [["Y", "2a", 0, 0, 0], ["Ti", "4b", 0, 0.5, 0.2494], ["Co", "2a", 0, 0, 0.6286], ["Ir", "2a", 0, 0, 0.3952]], "relaxed_in": "r²SCAN", "starting_structure": "a calculated one from the Open Quantum Materials Database"}, "ground_state": {"method": "r²SCAN", "program": "dft", "energy_above_hull_meV_per_atom": 94, "magnetic_order": "none"}, "notes_on_the_results": {"notes": ["The parameters are for atoms at rest. Velocities are for the γ ray of 73 keV. The splitting has the sign of eQVzz, for the ground level's tabulated quadrupole moment Q of +751 mb (Stone, IAEA, INDC(NDS)-0833, 2021).", "By Löwdin's projections in the DFT code, Ir's d orbitals hold 8.05 electrons, and dxy + dx²−y² − (dxz + dyz)/2 − dz² is +0.06, with z along the axis of Vzz. These counts move charge from anions to cations, so they compare only between sites with like neighbours, and to about 0.03 electron. A positive imbalance makes Vzz more positive, but uneven p orbitals, which aren't counted, often outweigh it.", "The isomer shift is against Ir metal, from the density at the nucleus by a straight line that is fitted to the measured shifts of 7 sites. So few sites make the known error itself unsure, and five of them are complex ions, which we calculated in salts of our own choice."]}, "run_times": {"this_property": ["r²SCAN single point with electric field gradients (5 atoms, 4,608 k-points): 1.9 min on 4 vCPUs (Intel Xeon).", "r²SCAN single point with electric field gradients on a coarser k-mesh as a check (5 atoms, 2,025 k-points): 26 s on 4 vCPUs (Intel Xeon).", "r²SCAN single point (5 atoms, 972 k-points): 18 s on 4 vCPUs (AMD EPYC).", "Together these used 11 vCPU-minutes."]}}